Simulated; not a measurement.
{"formula": "La3Zn4Sn4", "space_group": "C2/m", "property": "orbital make-up of the electronic states", "method": {"name": "r²SCAN, with Löwdin's projections of the states", "program": "our DFT code", "known_error": "In our tests on 61 crystals, our DFT code and VASP agreed within 0.05 eV on a centre and 1 point on a share nine times in ten, but another choice of orbitals often changes a share by 10 to 60% of itself, and typically moves a centre by 0.1 eV, or by 0.3 for an early metal's d and 0.7 for a metal's p."}, "notes": ["Our DFT code projects the states on free atoms' orbitals, made orthogonal by Löwdin's method, and our own script averages over energy, so counts and shares are approximate.", "A shell's centre is the mean energy of the middle 80% of its filled states, over all its element's atoms, and its marks are the means around their 10% and 90% points. Its count includes its share of the bonds, so a formally empty shell has one too.", "In our tests against measurement (in arXiv:1505.05245 and arXiv:2007.11150), r²SCAN put the d states of Zn and Cd 1.6 to 3.2 eV too high.", "Energies are from the Fermi level, and states are counted down to −12 eV, or −17 for La 5d, Zn 3d, Sn 5s and Sn 5p. A shell may have gaps between its marks, so its centre is a mean and needn't be a level. Weight in a distant band can pull a mark far out, and the centre too.", "Densities of states are of both spins, and are converged to about 5%, except beside narrow peaks and in dips. Those at the Fermi level are averaged over about 0.1 eV, so beside a steep edge they take in its tail.", "The rest of the states lies in shells that aren't named, such as most elements' outer s, or in no orbital, as between the atoms. Most metals' empty p shells aren't projected on, so their neighbours' counts and shares take in part of that weight.", "The d shell of La is wide enough to take in part of the neighbours' states, so its weight in the filled states and at the Fermi level can be too high.", "The f shell of La is empty in the free atom, so its count is mixed in from other states, and its weight in the filled states and at the Fermi level depends much on the projection.", "These states are calculated without spin–orbit coupling, which would split Sn 5p."], "structure": {"cell": {"a": 27.044, "b": 4.539, "c": 4.546, "beta": 99.66}, "sites": [["La", "2a", 0, 0, 0], ["La", "4i", 0.3509, 0, 0.8354], ["Zn", "4i", 0.0954, 0, 0.4906], ["Zn", "4i", 0.2503, 0, 0.2783], ["Sn", "4i", 0.1923, 0, 0.72], ["Sn", "4i", 0.4472, 0, 0.3976]], "relaxed_in": "r²SCAN", "starting_structure": "a calculated one from the Alexandria database"}, "values": {"filled_shells": {"La 5d": {"electrons_per_atom": 2.4, "centre_eV": -2.13, "lower_mark_eV": -6.8, "upper_mark_eV": -0.4}, "La 4f": {"electrons_per_atom": 0.2, "centre_eV": -1.53, "lower_mark_eV": -4.9, "upper_mark_eV": -0.2}, "Zn 3d": {"electrons_per_atom": 9.9, "centre_eV": -7.77, "lower_mark_eV": -8.2, "upper_mark_eV": -7.4}, "Sn 5s": {"electrons_per_atom": 1.5, "centre_eV": -7.85, "lower_mark_eV": -9.4, "upper_mark_eV": -3.9}, "Sn 5p": {"electrons_per_atom": 3.3, "centre_eV": -2.69, "lower_mark_eV": -5.9, "upper_mark_eV": -1.0}}, "states_at_the_fermi_level_per_eV_per_atom": 0.31, "mean_states_per_eV_per_atom_in_ranges_from_the_fermi_level": {"−1.5 to 0 eV": 0.43, "−0.3 to 0 eV": 0.31, "0 to 0.3 eV": 0.3, "0 to 1.5 eV": 0.57}, "shares_at_the_fermi_level_percent": {"La 5d": 54, "Sn 5p": 20, "La 4f": 7, "Sn 5s": 1, "Zn 3d": 1, "the rest": 16}, "states_at_the_fermi_level_per_eV_per_atom_of_its_element": {"La 5d": 0.62, "La 4f": 0.083, "Zn 3d": 0.008, "Sn 5s": 0.011, "Sn 5p": 0.18}}, "ground_state": {"method": "r²SCAN", "program": "our DFT code", "energy_above_hull_meV_per_atom": 28, "magnetic_order": "none"}, "notes_on_the_results": {"notes": ["Within 1.5 eV of the Fermi level the density of states, per eV and atom and averaged over about 0.1 eV, is highest (1.42) at the upper end of that range. Within 1.5 eV of the Fermi level it is lowest (0.14) at +0.40 eV.", "The remaining notes are on the crystal's structure and ground state.", "The crystal's relaxation began in space group P-1 with 11 atoms in the primitive cell, and ended within 0.03 Å of the higher symmetry of space group C2/m."]}, "run_times": {"this_property": ["Our DFT code, r²SCAN single point with density of states (11 atoms, 192 k-points, 1,125-point k-mesh for the density of states): 92 s on 16 vCPUs (AMD EPYC)."]}}